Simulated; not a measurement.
{"formula": "Hf5MnCo4", "space_group": "P4/mmm", "property": "Bader charges", "method": {"name": "r²SCAN, with Bader's analysis of the density", "program": "our DFT code", "known_error": "In our tests on over 100 crystals, our DFT code's and VASP's mean charges of an element differed by 0.01 e in the median, and by about 0.3 e at most, in perchlorates, where our DFT code's match a calculation with all the electrons."}, "notes": ["Sites are numbered by element in the order of the structure's list, and are given only where an element's atoms differ by 0.05 e or more.", "A Bader charge is not an oxidation state: in a salt it's usually smaller, and in an alloy it also counts how the atoms share the space.", "Our own script averages the atoms' charges, and gives any maximum of the density on a bond between two like atoms of a non-metal or metalloid to those atoms.", "Electrons between the atoms, as in an electride, count as an atom's unless the density has a maximum there.", "The values leave out spin–orbit coupling.", "The remaining notes are on the crystal's structure and ground state.", "r²SCAN puts the magnetic metals Cr, Fe and Co too low in energy beside many of their compounds, so one that has been made can seem unstable, most of all where that element is among its competing phases.", "r²SCAN can give a metal moments that are too large, or that the real one lacks, and can choose the wrong order."], "values": {"mean_charges_e": {"Hf": 1.32, "Mn": -1.23, "Co": -1.35}, "charges_of_unlike_sites_e": {"Hf1": 1.38, "Hf2": 1.38, "Hf3": 1.24}, "mean_basin_volumes_Å3": {"Hf": 14.1, "Mn": 17.0, "Co": 17.6}}, "structure": {"cell": {"a": 3.16, "c": 15.821}, "sites": [["Hf", "1a", 0, 0, 0], ["Hf", "2g", 0, 0, 0.2009], ["Hf", "2g", 0, 0, 0.403], ["Mn", "1d", 0.5, 0.5, 0.5], ["Co", "2h", 0.5, 0.5, 0.0999], ["Co", "2h", 0.5, 0.5, 0.2989]], "relaxed_in": "r²SCAN", "starting_structure": "a calculated one from the Alexandria database"}, "ground_state": {"method": "r²SCAN", "program": "our DFT code", "energy_above_hull_meV_per_atom": 27, "magnetic_order": "ferrimagnetic"}, "run_times": {"this_property": ["Our DFT code, r²SCAN single point with Bader charges (10 atoms, 576 k-points, spin-polarised): 46 s on 16 vCPUs (AMD EPYC)."]}}